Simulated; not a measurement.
{"formula": "Sr4InAl3", "space_group": "Pmm2", "property": "electric field gradients and quadrupole couplings", "method": {"name": "r²SCAN", "program": "dft", "known_error": "In our tests on 74 crystals, 83 quadrupole couplings of various elements lay typically 10% from the measured ones, and within 25% four times in five, though small ones can be far off."}, "notes": ["The gradients are for atoms at rest. Vzz is the tensor's principal value of largest size. A coupling is the size of eQVzz/h, for the isotope's tabulated quadrupole moment Q (Stone, IAEA, INDC(NDS)-0833, 2021). A site's number counts its element's sites in the structure's order.", "Spin–orbit coupling is left out, which can move the gradients at and beside In. In our tests it moved some heavy elements' by next to nothing, and Bi's in Bi₂Se₃ by over half."], "caution": "Some of these results are doubtful; see the notes after them.", "values": {"sites": {"Sr1": {"Vzz_1e21_V_per_m2": -1.0, "asymmetry": 0.53, "isotope": "87Sr", "quadrupole_coupling_size_MHz": 7.36, "highest_NQR_line_MHz": 1.2}, "Sr2": {"Vzz_1e21_V_per_m2": -1.18, "asymmetry": 0.39, "isotope": "87Sr", "quadrupole_coupling_size_MHz": 8.69, "highest_NQR_line_MHz": 1.43}, "Sr3": {"Vzz_1e21_V_per_m2": -0.25, "asymmetry": 0.63, "isotope": "87Sr", "quadrupole_coupling_size_MHz": 1.83, "highest_NQR_line_MHz": 0.295}, "Sr4": {"Vzz_1e21_V_per_m2": 0.63, "asymmetry": 0.15, "isotope": "87Sr", "quadrupole_coupling_size_MHz": 4.66, "highest_NQR_line_MHz": 0.775}, "In": {"Vzz_1e21_V_per_m2": -6.3, "asymmetry": 0.98, "isotope": "115In", "quadrupole_coupling_size_MHz": 118, "highest_NQR_line_MHz": 18.0}, "Al1": {"Vzz_1e21_V_per_m2": 1.05, "asymmetry": 0.86, "Vzz_axis": "along a", "isotope": "27Al", "quadrupole_coupling_size_MHz": 3.71, "highest_NQR_line_MHz": 1.0}, "Al2": {"Vzz_1e21_V_per_m2": -1.53, "asymmetry": 0.03, "Vzz_axis": "along b", "isotope": "27Al", "quadrupole_coupling_size_MHz": 5.41, "highest_NQR_line_MHz": 1.62}, "Al3": {"Vzz_1e21_V_per_m2": -1.52, "asymmetry": 0.02, "Vzz_axis": "along b", "isotope": "27Al", "quadrupole_coupling_size_MHz": 5.37, "highest_NQR_line_MHz": 1.61}}}, "structure": {"cell": {"a": 4.912, "b": 4.612, "c": 12.201}, "sites": [["Sr", "1a", 0, 0, 0], ["Sr", "1b", 0, 0.5, 0.2821], ["Sr", "1c", 0.5, 0, 0.4957], ["Sr", "1d", 0.5, 0.5, 0.7837], ["In", "1a", 0, 0, 0.7042], ["Al", "1b", 0, 0.5, 0.5767], ["Al", "1c", 0.5, 0, 0.1956], ["Al", "1d", 0.5, 0.5, 0.0855]], "relaxed_in": "r²SCAN", "starting_structure": "a calculated one from the Alexandria database"}, "ground_state": {"method": "r²SCAN", "program": "dft", "energy_above_hull_meV_per_atom": 60, "magnetic_order": "none"}, "notes_on_the_results": {"notes": ["By Löwdin's projections, Al1's p orbital along the axis of Vzz holds 0.80 electrons, and the two across it 0.79 each on average; Al2's p orbital along the axis of Vzz holds 0.78 electrons, and the two across it 0.83 each on average; Al3's p orbital along the axis of Vzz holds 0.78 electrons, and the two across it 0.83 each on average. These counts move charge from anions to cations, so they compare only between sites with like neighbours, and to about 0.03 electron. In our tests an imbalance of under 0.2 electron followed the gradient poorly.", "At Sr1, Sr2, Sr3, Sr4 and In, a coarser mesh of k-points may change the gradient by up to a quarter, or by 0.04 × 10²¹ V/m² where it is small.", "Where the asymmetry is near 1, Vzz's sign and axis say little."]}, "run_times": {"this_property": ["r²SCAN single point with electric field gradients, 2 runs (8 atoms): 13 s (704 k-points) and 23 s (1,430 k-points) on 16 vCPUs (AMD EPYC).", "r²SCAN single point (8 atoms, 336 k-points): 35 s on 4 vCPUs (AMD EPYC).", "Together these used 12 vCPU-minutes."]}}